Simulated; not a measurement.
{"series": "A radical breaks one of a surface atom's bonds (the etchant: Cl; the surface: Si₀.₅Ge₀.₅(100)-(2×1), with one Cl on each dimer atom; the site: 6; the atom's end groups at first: Cl; the atom that the radical attacks: the reacting one; the kind of bond: one to the solid; the earlier steps' gas: Cl₂)", "what_changes": "the number of earlier steps on that atom, and where an atom has unlike bonds the one that breaks", "about": "These values are gathered from the members' own records, and the series may have further members that aren't given here. A pair of members is compared in the methods that have both. The methods disagree on it if two put it in opposite orders, each by more than any stated margin, and it's otherwise too close to tell if one is within that margin. Signs are counted likewise. A percentage is null where the mean size is within the margin. Agreement between methods doesn't show that they're right.", "quantities": [{"quantity": "the adsorption energy, in eV", "methods_and_checks": [{"for": ["0, (*GeCl)(*Si)₂SiCl, bond to *GeCl (a dimer bond)", "1, (*Si)₂SiCl₂, bond to *Si (a back bond)", "2, (*Si)SiCl₃, bond to *Si (a back bond)"], "about": "Plane-wave PAW DFT on slabs in the DFT code, with no zero-point terms. A learned potential proposed the structures, r²SCAN+rVV10 converged them, and any other method is a single point on those. For five abstractions of H from silanes and germane by H or Br atoms in the gas, whose measured activation energies are 0.03 to 0.22 eV, r²SCAN+rVV10 and HSE06-D3(BJ) gave no barrier, and CCSD(T) on r²SCAN+rVV10's paths was 67% too low, so all missed our mark. The highest step of one atom's removal didn't predict the measured activation energies of eight whole etches of Si and SiO₂, and missed our mark. Three of those, all by halogens or their atoms, had a stage for which no path to a stable product was found, and the other five were off by 0.8 eV on average (about 80%). RPBE has no dispersion term, so can put a state that dispersion binds, as it does a large adsorbed molecule, far too high. The methods' agreement is therefore also counted without it. A value “on a cluster” is a hybrid's on the slab, corrected to the named method on a cluster that is cut from it, and so isn't independent of that hybrid's."}, {"for": ["0, (*GeCl)(*Si)₂SiCl, bond to *Si (a back bond)"], "about": "Plane-wave PAW DFT on slabs in the DFT code, with no zero-point terms. A learned potential proposed the structures, r²SCAN+rVV10 converged them, and any other method is a single point on those. For five abstractions of H from silanes and germane by H or Br atoms in the gas, whose measured activation energies are 0.03 to 0.22 eV, r²SCAN+rVV10 and HSE06-D3(BJ) gave no barrier, and CCSD(T) on r²SCAN+rVV10's paths was 67% too low, so all missed our mark. The highest step of one atom's removal didn't predict the measured activation energies of eight whole etches of Si and SiO₂, and missed our mark. Three of those, all by halogens or their atoms, had a stage for which no path to a stable product was found, and the other five were off by 0.8 eV on average (about 80%). RPBE has no dispersion term, so can put a state that dispersion binds, as it does a large adsorbed molecule, far too high. The methods' agreement is therefore also counted without it."}], "members": [{"member": "0, (*GeCl)(*Si)₂SiCl, bond to *GeCl (a dimer bond)", "note": "Its own record lists a doubt.", "r²SCAN+rVV10": -0.32, "HSE06-D3(BJ)": -0.24, "rev-vdW-DF2": -0.44, "RPBE": -0.12, "ωB97M-V on a cluster": -0.22}, {"member": "0, (*GeCl)(*Si)₂SiCl, bond to *Si (a back bond)", "note": "Its own record lists a doubt. A search for the etchant's first reaction there has a record of its own.", "r²SCAN+rVV10": -0.31, "HSE06-D3(BJ)": -0.23, "rev-vdW-DF2": -0.43, "RPBE": -0.11}, {"member": "1, (*Si)₂SiCl₂, bond to *Si (a back bond)", "note": "Its own record lists a doubt. Its layer is crowded, and the value includes that strain or its relief.", "r²SCAN+rVV10": -0.43, "CCSD(T) on a cluster": -0.17, "HSE06-D3(BJ)": -0.31, "rev-vdW-DF2": -0.52, "RPBE": 0.14, "ωB97M-V on a cluster": -0.25}, {"member": "2, (*Si)SiCl₃, bond to *Si (a back bond)", "note": "Its own record lists a doubt. Earlier steps left its group in a pit, and the value includes the relief of any strain there. Its layer is crowded, and the value includes that strain or its relief.", "r²SCAN+rVV10": -0.38, "CCSD(T) on a cluster": -0.25, "HSE06-D3(BJ)": -0.3, "rev-vdW-DF2": -0.5, "RPBE": -0.17, "ωB97M-V on a cluster": -0.28}], "agreement": {"margin": 0.03, "all methods but RPBE and ωB97M-V on a cluster and CCSD(T) on a cluster": {"on_each_member's_sign": {"agree": 4, "disagree": 0}, "on_each_pair's_order": {"agree": 4, "disagree": 0, "too_close_to_tell": 2}}, "all methods": {"on_each_member's_sign": {"agree": 3, "disagree": 1}, "on_each_pair's_order": {"agree": 2, "disagree": 3, "too_close_to_tell": 1}}, "HSE06-D3(BJ) against r²SCAN+rVV10": {"on_each_member's_sign": {"agree": 4, "disagree": 0}, "on_each_pair's_order": {"agree": 4, "disagree": 0, "too_close_to_tell": 2}, "mean_difference": 0.09, "mean_absolute_difference_as_percent_of_the_mean_size": 25.0, "mean_absolute_difference_in_changes_between_members_as_percent_of_their_mean_size": 28.6}, "rev-vdW-DF2 against r²SCAN+rVV10": {"on_each_member's_sign": {"agree": 4, "disagree": 0}, "on_each_pair's_order": {"agree": 4, "disagree": 0, "too_close_to_tell": 2}, "mean_difference": -0.113, "mean_absolute_difference_as_percent_of_the_mean_size": 31.2, "mean_absolute_difference_in_changes_between_members_as_percent_of_their_mean_size": 21.4}, "RPBE against r²SCAN+rVV10": {"on_each_member's_sign": {"agree": 3, "disagree": 1}, "on_each_pair's_order": {"agree": 2, "disagree": 3, "too_close_to_tell": 1}, "mean_difference": 0.295, "mean_absolute_difference_as_percent_of_the_mean_size": 81.9, "mean_absolute_difference_in_changes_between_members_as_percent_of_their_mean_size": 266.7}, "ωB97M-V on a cluster against r²SCAN+rVV10": {"on_each_member's_sign": {"agree": 3, "disagree": 0}, "on_each_pair's_order": {"agree": 1, "disagree": 0, "too_close_to_tell": 2}, "mean_difference": 0.127, "mean_absolute_difference_as_percent_of_the_mean_size": 33.6, "mean_absolute_difference_in_changes_between_members_as_percent_of_their_mean_size": 72.7}, "CCSD(T) on a cluster against r²SCAN+rVV10": {"on_each_member's_sign": {"agree": 2, "disagree": 0}, "on_each_pair's_order": {"agree": 0, "disagree": 1}, "mean_difference": 0.195, "mean_absolute_difference_as_percent_of_the_mean_size": 48.1, "mean_absolute_difference_in_changes_between_members_as_percent_of_their_mean_size": 260.0}}}, {"quantity": "the reaction energy, in eV", "methods_and_checks": [{"for": ["0, (*GeCl)(*Si)₂SiCl, bond to *GeCl (a dimer bond)", "1, (*Si)₂SiCl₂, bond to *Si (a back bond)", "2, (*Si)SiCl₃, bond to *Si (a back bond)"], "about": "Plane-wave PAW DFT on slabs in the DFT code, with no zero-point terms. A learned potential proposed the structures, r²SCAN+rVV10 converged them, and any other method is a single point on those. For five abstractions of H from silanes and germane by H or Br atoms in the gas, whose measured activation energies are 0.03 to 0.22 eV, r²SCAN+rVV10 and HSE06-D3(BJ) gave no barrier, and CCSD(T) on r²SCAN+rVV10's paths was 67% too low, so all missed our mark. The highest step of one atom's removal didn't predict the measured activation energies of eight whole etches of Si and SiO₂, and missed our mark. Three of those, all by halogens or their atoms, had a stage for which no path to a stable product was found, and the other five were off by 0.8 eV on average (about 80%). RPBE has no dispersion term, so can put a state that dispersion binds, as it does a large adsorbed molecule, far too high. The methods' agreement is therefore also counted without it. A value “on a cluster” is a hybrid's on the slab, corrected to the named method on a cluster that is cut from it, and so isn't independent of that hybrid's."}, {"for": ["0, (*GeCl)(*Si)₂SiCl, bond to *Si (a back bond)"], "about": "Plane-wave PAW DFT on slabs in the DFT code, with no zero-point terms. A learned potential proposed the structures, r²SCAN+rVV10 converged them, and any other method is a single point on those. For five abstractions of H from silanes and germane by H or Br atoms in the gas, whose measured activation energies are 0.03 to 0.22 eV, r²SCAN+rVV10 and HSE06-D3(BJ) gave no barrier, and CCSD(T) on r²SCAN+rVV10's paths was 67% too low, so all missed our mark. The highest step of one atom's removal didn't predict the measured activation energies of eight whole etches of Si and SiO₂, and missed our mark. Three of those, all by halogens or their atoms, had a stage for which no path to a stable product was found, and the other five were off by 0.8 eV on average (about 80%). RPBE has no dispersion term, so can put a state that dispersion binds, as it does a large adsorbed molecule, far too high. The methods' agreement is therefore also counted without it."}], "members": [{"member": "0, (*GeCl)(*Si)₂SiCl, bond to *GeCl (a dimer bond)", "note": "Its own record lists a doubt.", "r²SCAN+rVV10": -1.92, "HSE06-D3(BJ)": -1.87, "rev-vdW-DF2": -1.9, "RPBE": -1.1, "ωB97M-V on a cluster": -1.93}, {"member": "0, (*GeCl)(*Si)₂SiCl, bond to *Si (a back bond)", "note": "Its own record lists a doubt. A search for the etchant's first reaction there has a record of its own. It's to the lowest product found. The first search's own product lies 0.34 eV lower in r²SCAN+rVV10, but is clearly another equation's.", "r²SCAN+rVV10": -1.58, "HSE06-D3(BJ)": -1.52, "rev-vdW-DF2": -1.59, "RPBE": -0.86}, {"member": "1, (*Si)₂SiCl₂, bond to *Si (a back bond)", "note": "Its own record lists a doubt. Its layer is crowded, and the value includes that strain or its relief. It's to the lowest product found, which is at another bond or site than the path. The path's own is -2.29 eV in r²SCAN+rVV10.", "r²SCAN+rVV10": -2.51, "CCSD(T) on a cluster": -2.33, "HSE06-D3(BJ)": -2.45, "rev-vdW-DF2": -2.3, "RPBE": -1.69, "ωB97M-V on a cluster": -2.46}, {"member": "2, (*Si)SiCl₃, bond to *Si (a back bond)", "note": "Its own record lists a doubt. Earlier steps left its group in a pit, and the value includes the relief of any strain there. Its layer is crowded, and the value includes that strain or its relief.", "r²SCAN+rVV10": -3.96, "HSE06-D3(BJ)": -3.71, "rev-vdW-DF2": -3.8, "RPBE": -5.41}], "agreement": {"margin": 0.03, "all methods but RPBE and ωB97M-V on a cluster and CCSD(T) on a cluster": {"on_each_member's_sign": {"agree": 4, "disagree": 0}, "on_each_pair's_order": {"agree": 6, "disagree": 0}}, "all methods": {"on_each_member's_sign": {"agree": 4, "disagree": 0}, "on_each_pair's_order": {"agree": 6, "disagree": 0}}, "HSE06-D3(BJ) against r²SCAN+rVV10": {"on_each_member's_sign": {"agree": 4, "disagree": 0}, "on_each_pair's_order": {"agree": 6, "disagree": 0}, "mean_difference": 0.105, "mean_absolute_difference_as_percent_of_the_mean_size": 4.2, "mean_absolute_difference_in_changes_between_members_as_percent_of_their_mean_size": 7.8}, "rev-vdW-DF2 against r²SCAN+rVV10": {"on_each_member's_sign": {"agree": 4, "disagree": 0}, "on_each_pair's_order": {"agree": 6, "disagree": 0}, "mean_difference": 0.095, "mean_absolute_difference_as_percent_of_the_mean_size": 4.0, "mean_absolute_difference_in_changes_between_members_as_percent_of_their_mean_size": 10.3}, "RPBE against r²SCAN+rVV10": {"on_each_member's_sign": {"agree": 4, "disagree": 0}, "on_each_pair's_order": {"agree": 6, "disagree": 0}, "mean_difference": 0.227, "mean_absolute_difference_as_percent_of_the_mean_size": 38.2, "mean_absolute_difference_in_changes_between_members_as_percent_of_their_mean_size": 89.4}, "ωB97M-V on a cluster against r²SCAN+rVV10": {"on_each_member's_sign": {"agree": 2, "disagree": 0}, "on_each_pair's_order": {"agree": 1, "disagree": 0}, "mean_difference": 0.02, "mean_absolute_difference_as_percent_of_the_mean_size": 1.4, "mean_absolute_difference_in_changes_between_members_as_percent_of_their_mean_size": 10.2}}}]}